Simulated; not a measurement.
{"formula": "PdPt14Cu", "space_group": "Amm2", "property": "relaxed structure and formation energy", "method": {"name": "r²SCAN", "program": "dft", "known_error": "On alloys and other crystals with few anions or none in our tests, it missed measured formation enthalpies by 0.05 eV per atom and volumes by 1.5% on average. Its competing phases and elements may have used any of our builds. Put on one zero, their energies agreed within 0.13 meV per atom in nine of ten, but about one magnetic run in fifty ended in another state."}, "notes": ["A learned potential took the relaxation's first steps, and DFT finished it. No distortion of lower symmetry was looked for, except any that an order of spins or orbitals brings, so the crystal may be unstable against one.", "The values with spin–orbit coupling rest on a further run, with no atom moved. All the others leave it out.", "The hull is built from a list of measured and predicted phases of these elements, in the same method. Most of those were relaxed by a learned potential and then loosely by DFT, which in a few left the potential's cell as it was.", "In our tests the cohesive energies of 22 transition metals missed by 0.4 eV per atom on average, and a compound carries its elements' errors in proportion.", "The states at the Fermi level are averaged over about 0.1 eV.", "A label such as Pt1 counts that element's sites, in the structure's order.", "The formation energy is relative to fcc Pd (ferromagnetic in r²SCAN, unlike the real metal; the moments lower that metal by about 10 meV per Pd atom), fcc Pt and fcc Cu.", "Our list of phases has no other structure of this formula, so none was compared."], "values": {"formation_energy_eV_per_atom": -0.008, "energy_above_hull_meV_per_atom": 40, "cohesive_energy_eV_per_atom": 5.48, "band_gap_eV": 0.0, "states_at_fermi_level_per_eV_per_atom": 1.53, "unenhanced_sommerfeld_coefficient_mJ_per_K2_per_mol_of_atoms": 3.6, "density_g_per_cm3": 19.94, "volume_Å3_per_atom": 15.1, "magnetic_order": "none", "formation_energy_with_spin_orbit_eV_per_atom": -0.009, "band_gap_with_spin_orbit_eV": 0.0, "states_at_fermi_level_with_spin_orbit_per_eV_per_atom": 1.45, "dimensions_of_bonding": 3, "is_polar": true, "nearest_neighbours_Å": {"Pt–Cu": 2.73, "Pt–Pt": 2.73, "Pd–Cu": 2.75}, "neighbours": {"Pd": "2 Cu at 2.75 Å and 10 Pt (4 at 2.75, 2 at 2.77 and 4 at 2.78 Å) [anticuboctahedron]", "Pt1, Pt2 and Pt6": "12 Pt at 2.74 to 2.85 Å [anticuboctahedron]", "Pt3": "1 Cu at 2.73 Å and 11 Pt at 2.73 to 2.85 Å [cuboctahedron]", "Pt4": "11 Pt (6 at 2.75, 3 at 2.80 and 2 at 2.82 Å) and 1 Pd at 2.77 Å [cuboctahedron]", "Pt5": "8 Pt at 2.73 to 2.80 Å, 2 Cu at 2.74 and 2.77 Å and 2 Pd at 2.75 Å [anticuboctahedron]", "Pt7": "10 Pt at 2.73 to 2.85 Å, 1 Cu at 2.77 Å and 1 Pd at 2.78 Å [cuboctahedron]", "Cu": "10 Pt (2 at 2.73, 2 at 2.74 and 6 at 2.77 Å) and 2 Pd at 2.75 Å [anticuboctahedron]"}, "lowest_mixture_of_other_formulas": [{"formula": "Pt7Cu", "space_group": "Fm-3m", "share_of_atoms": 0.5, "formation_energy_eV_per_atom": -0.082, "structure_is_from": "the Materials Project"}, {"formula": "PdPt3", "space_group": "Cmmm", "share_of_atoms": 0.25, "formation_energy_eV_per_atom": -0.03, "structure_is_from": "Alexandria"}, {"formula": "Pt", "share_of_atoms": 0.25}], "energy_above_that_mixture_meV_per_atom": 40}, "structure": {"cell": {"a": 9.224, "b": 5.492, "c": 9.538}, "sites": [["Pd", "2a", 0, 0, 0], ["Pt", "2b", 0.5, 0, 0.1738], ["Pt", "2b", 0.5, 0, 0.6731], ["Pt", "4c", 0.2434, 0, 0.3391], ["Pt", "4c", 0.2488, 0, 0.8378], ["Pt", "4d", 0, 0.2488, 0.75], ["Pt", "4e", 0.5, 0.2495, 0.4238], ["Pt", "8f", 0.2453, 0.2485, 0.5874], ["Cu", "2a", 0, 0, 0.5012]], "relaxed_in": "r²SCAN", "before_relaxation": {"source": "a calculated one from the Alexandria database", "space_group": "Amm2", "cell": {"a": 9.288, "b": 5.553, "c": 9.645}, "sites": [["Pd", "2a", 0, 0, 0], ["Pt", "2b", 0.5, 0, 0.1719], ["Pt", "2b", 0.5, 0, 0.6712], ["Pt", "4c", 0.244, 0, 0.3381], ["Pt", "4c", 0.2488, 0, 0.8366], ["Pt", "4d", 0, 0.2489, 0.75], ["Pt", "4e", 0.5, 0.2495, 0.4218], ["Pt", "8f", 0.246, 0.2486, 0.5864], ["Cu", "2a", 0, 0, 0.5011]]}}, "notes_on_the_results": {"notes": ["No lower state came from starting with parallel or opposed spins."]}, "run_times": {"relaxation_and_ground_state": ["The learned potential PET-MAD, first guess at the structure, which DFT may not use (16 atoms): 13 s on 4 vCPUs (AMD EPYC).", "r²SCAN single point, 2 runs (16 atoms): 23 s (128 k-points, light settings) and 35 s (48 k-points, spin-polarised) on 4 vCPUs (Intel Xeon).", "r²SCAN single point, 22 runs (16 atoms): from 29 s to 67 s (both of those: 128 k-points, spin-polarised, light settings) on 16 vCPUs (Intel Xeon), summing to 14 min.", "r²SCAN relaxation, 2 runs (16 atoms, 5 steps): 30 s (180 k-points) and 84 s (1,008 k-points) on 16 vCPUs (Intel Xeon).", "r²SCAN single point with band energies (16 atoms, 180 k-points, bands at 154 k-points): 75 s on 16 vCPUs (Intel Xeon).", "r²SCAN single point with density of states (16 atoms, 108 k-points, 864-point k-mesh for the density of states): 56 s on 16 vCPUs (Intel Xeon).", "r²SCAN+SOC single point with density of states (16 atoms, 108 k-points, 864-point k-mesh for the density of states): 3.2 min on 16 vCPUs (Intel Xeon).", "Together these used 5.8 vCPU-hours."]}}